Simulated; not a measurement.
{"formula": "BaO2", "space_group": "I4/mmm", "property": "relaxed structure and ground state", "method": {"name": "r²SCAN+D4", "program": "dft", "in_general": "The crystal is relaxed with density functional theory in a plane-wave PAW code, using r²SCAN+D4, with spin. That is r²SCAN, a meta-GGA functional, with the D4 correction for dispersion forces. DFT starts from a learned potential's guess (PET-MAD or PET-OMat) where that lies near the starting structure, and from the starting structure too where the guess goes far. A few collinear magnetic orders are tried wherever a moment survives, and the relaxation keeps the starting symmetry unless such an order lowers it. All this is at 0 K, for perfectly ordered crystals, without zero-point energy, spin–orbit coupling or a Hubbard U. D4 adds an attraction between pairs of atoms, whose strength goes by their elements, their numbers of neighbours and their estimated charges, and a term for triples. For many elements the pairs' strength can change abruptly with the number of neighbours, which put steps of up to 40 meV per atom in the energies of their measured crystals as we scaled the cells. Such steps turned up with Be, Na, Mg, K, Ca, Cr, Mn, Fe, Co, Ni, Rb, Sr, Tc, Ru, Pd, In, Sn, Cs, Ba, Eu, Re, Os, Tl and Pb, though seldom with some of them. Smaller ones, of up to about 7 meV per atom, also turned up with some of the other elements, most often Mo and W."}, "notes": ["The dispersion term of r²SCAN+D4 can change abruptly with an atom's number of neighbours. As we scaled measured crystals' cells, this put steps of up to 10 meV per atom in the energies of some with Ba. We didn't check this crystal or its elements' references for such a step. One could make its cell and energy wrong."], "values": {"volume_Å3_per_atom": 16.46, "density_g_per_cm3": 5.69, "formation_energy_eV_per_atom": -2.134, "band_gap_eV": 2.69, "least_direct_gap_eV": 2.69, "magnetic_order": "none"}, "structure": {"cell": {"a": 3.801, "c": 6.835}, "sites": [["Ba", "2a", 0, 0, 0], ["O", "4e", 0, 0, 0.3918]], "relaxed_in": "r²SCAN+D4", "starting_structure": "a measured one from the Crystallography Open Database", "before_relaxation": {"space_group": "I4/mmm", "cell": {"a": 3.811, "c": 6.822}, "sites": [["Ba", "2a", 0, 0, 0], ["O", "4e", 0, 0, 0.391]]}}, "measured": ["Measured at an unlisted temperature: a = 3.811 Å and c = 6.822 Å (Wong-Ng and Roth, Physica C Superconductivity, 1994; COD 9013413). The relaxed volume is 0.3% smaller. In the measured cell, the relaxed fractional coordinates put every atom within 0.01 Å of its measured place."], "notes_on_the_results": {"notes": ["Relaxed BaO₂: space group I4/mmm, 3 atoms in the primitive cell, 16.46 Å³ per atom, 5.69 g/cm³", "Neighbours: Ba has 10 O (2 at 2.68 and 8 at 2.79 Å). O has 1 O at 1.48 Å and 5 Ba (1 at 2.68 and 4 at 2.79 Å). The shortest Ba–Ba distance is 3.80 Å.", "Formation energy: −2.134 eV per atom, from bcc Ba (space group Im-3m) and O₂ molecules.", "Magnetism: no moments survive from a start with parallel spins.", "Band gap (r²SCAN+D4): 2.69 eV, direct, at the zone-boundary point k = (0, 0, 1). Here k is in the reciprocal axes of the conventional cell."]}, "run_times": {"this_calculation": ["The learned potential PET-MAD, first guess at the structure, which DFT may not use (3 atoms): 10 s on 4 vCPUs (AMD EPYC).", "r²SCAN+D4 single point, 2 runs (3 atoms): 3 s (800 k-points) and 4 s (200 k-points, spin-polarised) on 4 vCPUs (Intel Xeon).", "r²SCAN+D4 relaxation (3 atoms, 200 k-points, 6 steps): 6 s on 4 vCPUs (Intel Xeon).", "r²SCAN+D4 single point with band energies, 2 runs (3 atoms, 200 k-points): 2 s (bands at 3 k-points) and 3 s (bands at 105 k-points) on 4 vCPUs (Intel Xeon).", "Together these used 1.9 vCPU-minutes."]}}